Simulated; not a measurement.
{"formula": "K2CeYTe4", "space_group": "P2/m", "property": "magnetic ground state among collinear orders", "method": {"name": "r²SCAN+rVV10", "program": "dft", "known_error": "On compounds of Ce, Yb and the actinides in our tests, it told rightly whether a magnet has a net moment or is an antiferromagnet in 29 of 41, and gave moments to 30 of 43 that have no magnetic order. Its competing phases and elements may have used any of our builds. Put on one zero, their energies agreed within 0.13 meV per atom in nine of ten, but about one magnetic run in fifty ended in another state."}, "notes": ["The moments are spins alone, and a site's is that within a sphere whose radius is about 0.4 of its atom's shortest bond.", "The values with spin–orbit coupling rest on a further run, with no atom moved and the spins started along c. All the others leave it out. A small change in Ce's spin doesn't show that the coupling matters little.", "r²SCAN leaves the 4f electron of trivalent Ce at the Fermi level, which can make an insulator a metal. A partly filled 4f shell has several states in r²SCAN, and a calculation can end in one that is up to 0.1 eV per atom above the lowest.", "The moment on Ce is the spin alone, without the orbital moment, which opposes the spin and is usually larger."], "caution": "Some of these results are doubtful; see the notes after them.", "values": {"magnetic_order": "antiferromagnetic", "kind_of_order_is_decided_in_this_method": false, "net_moment_μB_per_formula_unit": 0.0, "site_moments_μB": {"Ce": [1.04, -1.04]}, "with_spin_orbit": {"sizes_of_spin_moments_μB": {"Ce": 1.03}}, "without_it_on_the_same_k_points": {"sizes_of_spin_moments_μB": {"Ce": 1.04}}, "list_of_orders": [{"order": "the ground state's order (spins opposed in all of the Ce–Ce pairs at 4.55 Å, all at 7.89 Å and all at 8.51 Å)", "energy_meV_per_magnetic_atom": -188}, {"order": "spins opposed in none of the Ce–Ce pairs at 4.55 Å, none at 7.89 Å and all at 8.51 Å", "energy_meV_per_magnetic_atom": -187}, {"order": "spins opposed in all of the Ce–Ce pairs at 4.55 Å, none at 7.89 Å and all at 8.51 Å", "energy_meV_per_magnetic_atom": -0.9}, {"order": "spins opposed in all of the Ce–Ce pairs at 4.55 Å, none at 7.89 Å and none at 8.51 Å", "energy_meV_per_magnetic_atom": -0.8}, {"order": "parallel spins", "energy_meV_per_magnetic_atom": 0}]}, "structure": {"cell": {"a": 7.893, "b": 4.553, "c": 8.507, "beta": 107.97}, "sites": [["K", "1a", 0, 0, 0], ["K", "1e", 0.5, 0.5, 0], ["Ce", "1f", 0, 0.5, 0.5], ["Y", "1g", 0.5, 0, 0.5], ["Te", "2m", 0.2472, 0, 0.717], ["Te", "2n", 0.27, 0.5, 0.2868]], "relaxed_in": "r²SCAN+rVV10", "starting_structure": "a calculated one from the Alexandria database"}, "ground_state": {"method": "r²SCAN+rVV10", "program": "dft", "energy_above_hull_meV_per_atom": 4}, "notes_on_the_results": {"notes": ["By their coarse meshes of k-points, the list's energies can be several meV off.", "The magnetic order is undecided, since the lowest states are too close to rank with confidence. One of them has a net moment of 1.0 μB per formula unit, and the values are for another. Spins are opposed in all of the Ce–Ce pairs at 4.55 Å. The spins form alternating (1 1 −1) layers, 3.8 Å apart.", "This is the lowest state found from nine collinear starts. The list's distances and energies, per Ce, are from rougher runs with fewer k-points, on the structure relaxed from parallel spins. With the two compared states relaxed and with the full k-points, this state lies 0.5 meV per Ce below parallel spins. The list leaves out further states, from −0.5 up.", "The list's differences are far larger than the final runs', so its states probably have other fillings of the orbitals, and those differences aren't couplings of the spins.", "Beside the open 4f shell of trivalent Ce, the gap in r²SCAN+rVV10 usually opens at the 4f levels, and one of this size was typically a third of HSE06's in our tests."]}}